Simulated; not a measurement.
{"formula": "VCrIrPt", "space_group": "Pmmm", "property": "orbital make-up of the electronic states", "method": {"name": "r²SCAN, with Löwdin's projections of the states", "program": "our DFT code", "known_error": "In our tests on 61 crystals, our DFT code and VASP agreed within 0.05 eV on a centre and 1 point on a share nine times in ten, but another choice of orbitals often changes a share by 10 to 60% of itself, and typically moves a centre by 0.1 eV, or by 0.3 for an early metal's d and 0.7 for a metal's p."}, "notes": ["Our DFT code projects the states on free atoms' orbitals, made orthogonal by Löwdin's method, and our own script averages over energy, so counts and shares are approximate.", "A shell's centre is the mean energy of the middle 80% of its filled states, over all its element's atoms, and its marks are the means around their 10% and 90% points. Its count includes its share of the bonds, so a formally empty shell has one too.", "Energies are from the Fermi level, and states are counted down to −12 eV, or −17 for V 3d and Cr 3d. A shell may have gaps between its marks, so its centre is a mean and needn't be a level. Weight in a distant band can pull a mark far out, and the centre too.", "Densities of states are of both spins, and are converged to about 5%, except beside narrow peaks and in dips. Those at the Fermi level are averaged over about 0.1 eV, so beside a steep edge they take in its tail.", "The rest of the states lies in shells that aren't named, such as most elements' outer s, or in no orbital, as between the atoms. Most metals' empty p shells aren't projected on, so their neighbours' counts and shares take in part of that weight.", "These states are calculated without spin–orbit coupling, which would split Ir 5d and Pt 5d.", "The remaining notes are on the crystal's structure and ground state.", "r²SCAN puts the magnetic metals Cr, Fe and Co too low in energy beside many of their compounds, so one that has been made can seem unstable, most of all where that element is among its competing phases.", "r²SCAN can give a metal moments that are too large, or that the real one lacks, and can choose the wrong order."], "structure": {"cell": {"a": 3.733, "b": 3.829, "c": 3.896}, "sites": [["V", "1a", 0, 0, 0], ["Cr", "1g", 0, 0.5, 0.5], ["Ir", "1f", 0.5, 0.5, 0], ["Pt", "1d", 0.5, 0, 0.5]], "relaxed_in": "r²SCAN", "starting_structure": "a calculated one from the Alexandria database"}, "values": {"filled_shells": {"V 3d": {"electrons_per_atom": 3.8, "centre_eV": -2.02, "lower_mark_eV": -5.2, "upper_mark_eV": -0.3}, "Cr 3d": {"electrons_per_atom": 5.0, "centre_eV": -2.03, "lower_mark_eV": -5.1, "upper_mark_eV": -0.5}, "Ir 5d": {"electrons_per_atom": 8.0, "centre_eV": -3.24, "lower_mark_eV": -5.6, "upper_mark_eV": -1.0}, "Pt 5d": {"electrons_per_atom": 8.8, "centre_eV": -4.26, "lower_mark_eV": -5.9, "upper_mark_eV": -1.7}}, "states_at_the_fermi_level_per_eV_per_atom": 0.76, "mean_states_per_eV_per_atom_in_ranges_from_the_fermi_level": {"−1.5 to 0 eV": 1.13, "−0.3 to 0 eV": 0.88, "0 to 0.3 eV": 0.61, "0 to 1.5 eV": 0.68}, "shares_at_the_fermi_level_percent": {"V 3d": 36, "Cr 3d": 27, "Ir 5d": 17, "Pt 5d": 7, "the rest": 13}, "states_at_the_fermi_level_per_eV_per_atom_of_its_element": {"V 3d": 1.08, "Cr 3d": 0.82, "Ir 5d": 0.51, "Pt 5d": 0.22}}, "ground_state": {"method": "r²SCAN", "program": "our DFT code", "energy_above_hull_meV_per_atom": 75, "magnetic_order": "ferrimagnetic"}, "notes_on_the_results": {"notes": ["Within 1.5 eV of the Fermi level the density of states, per eV and atom and averaged over about 0.1 eV, is highest (1.32) at −0.55 eV. Within 1.5 eV of the Fermi level it is lowest (0.50) at +1.20 eV."]}, "run_times": {"this_property": ["Our DFT code, r²SCAN single point with density of states (4 atoms, 810 k-points, 5,202-point k-mesh for the density of states, spin-polarised): 28 s on 16 vCPUs (AMD EPYC)."]}}